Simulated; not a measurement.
{"formula": "Mg2GaAl3", "space_group": "R-3m", "property": "orbital make-up of the electronic states", "method": {"name": "r²SCAN, with Löwdin's projections of the states", "program": "our DFT code", "known_error": "In our tests on 61 crystals, our DFT code and VASP agreed within 0.05 eV on a centre and 1 point on a share nine times in ten, but another choice of orbitals often changes a share by 10 to 60% of itself, and typically moves a centre by 0.1 eV, or by 0.3 for an early metal's d and 0.7 for a metal's p."}, "notes": ["Our DFT code projects the states on free atoms' orbitals, made orthogonal by Löwdin's method, and our own script averages over energy, so counts and shares are approximate.", "A shell's centre is the mean energy of the middle 80% of its filled states, over all its element's atoms, and its marks are the means around their 10% and 90% points. Its count includes its share of the bonds, so a formally empty shell has one too.", "Energies are from the Fermi level, and states are counted down to −17 eV. A shell may have gaps between its marks, so its centre is a mean and needn't be a level. Weight in a distant band can pull a mark far out, and the centre too.", "Densities of states are of both spins, and are converged to about 5%, except beside narrow peaks and in dips. Those at the Fermi level are averaged over about 0.1 eV, so beside a steep edge they take in its tail."], "caution": "Some of these results are doubtful; see the notes after them.", "structure": {"cell": {"a": 5.398, "c": 13.001}, "sites": [["Mg", "6c", 0, 0, 0.3765], ["Ga", "3a", 0, 0, 0], ["Al", "9d", 0.5, 0, 0.5]], "relaxed_in": "r²SCAN", "starting_structure": "a calculated one from the Alexandria database"}, "values": {"filled_shells": {"Ga 4s": {"electrons_per_atom": 1.2, "centre_eV": -6.32, "lower_mark_eV": -10.0, "upper_mark_eV": -1.2}, "Ga 4p": {"electrons_per_atom": 2.6, "centre_eV": -3.86, "lower_mark_eV": -7.8, "upper_mark_eV": -0.7}, "Al 3p": {"electrons_per_atom": 2.5, "centre_eV": -3.91, "lower_mark_eV": -8.3, "upper_mark_eV": -0.7}}, "states_at_the_fermi_level_per_eV_per_atom": 0.33, "mean_states_per_eV_per_atom_in_ranges_from_the_fermi_level": {"−1.5 to 0 eV": 0.37, "−0.3 to 0 eV": 0.37, "0 to 0.3 eV": 0.31, "0 to 1.5 eV": 0.37}, "shares_at_the_fermi_level_percent": {"Al 3p": 41, "Ga 4p": 14, "Ga 4s": 3, "the rest": 41}, "states_at_the_fermi_level_per_eV_per_atom_of_its_element": {"Ga 4s": 0.063, "Ga 4p": 0.28, "Al 3p": 0.27}}, "ground_state": {"method": "r²SCAN", "program": "our DFT code", "energy_above_hull_meV_per_atom": 47, "magnetic_order": "none"}, "notes_on_the_results": {"notes": ["Within 1.5 eV of the Fermi level the density of states, per eV and atom and averaged over about 0.1 eV, is highest (0.51) at −0.45 eV. Within 1.5 eV of the Fermi level it is lowest (0.30) at +0.25 eV.", "The rest of the states lies in shells that aren't named, such as most elements' outer s, or in no orbital, as between the atoms. At the Fermi level it is so large that the named shells are a poor description. Most metals' empty p shells aren't projected on, so their neighbours' counts and shares take in part of that weight.", "The remaining notes are on the crystal's structure and ground state.", "The crystal's relaxation began in space group C2/m with 6 atoms in the primitive cell, and ended within 0.03 Å of the higher symmetry of space group R-3m."]}, "run_times": {"this_property": ["Our DFT code, r²SCAN single point with density of states (6 atoms, 8×8×8 k-mesh, 15×15×15 k-mesh for the density of states): 6 s on 16 vCPUs (AMD EPYC)."]}}